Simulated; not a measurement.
{"formula": "AlSiCN", "space_group": "P3m1", "property": "relaxed structure and formation energy", "method": {"name": "r²SCAN", "program": "dft", "known_error": "On compounds other than oxides and halides in our tests, it missed measured formation enthalpies by 0.06 eV per atom and volumes by 1.6% on average. Its competing phases and elements may have used one too. Put on one zero, their energies agreed within 0.13 meV per atom in nine of ten, but about one magnetic run in fifty ended in another state."}, "notes": ["A learned potential took the relaxation's first steps, and DFT finished it. No distortion of lower symmetry was looked for, except any that an order of spins or orbitals brings, so the crystal may be unstable against one.", "The hull is built from a list of measured and predicted phases of these elements, in the same method. Most of those were relaxed by a learned potential and then loosely by DFT, which in a few left the potential's cell as it was.", "Our list of phases has no other structure of this formula, so none was compared.", "The relaxed crystal is itself among the listed phases, one from the Materials Project.", "The gap in r²SCAN is typically 20 to 30% too narrow, by our tests."], "values": {"formation_energy_eV_per_atom": -0.927, "energy_above_hull_meV_per_atom": 38, "cohesive_energy_eV_per_atom": 6.09, "band_gap_eV": 3.88, "gap_is_direct": false, "least_direct_gap_eV": 4.78, "density_g_per_cm3": 3.24, "volume_Å3_per_atom": 10.39, "magnetic_order": "none", "dimensions_of_bonding": 3, "is_polar": true, "nearest_neighbours_Å": {"Si–N": 1.81, "Si–C": 1.87, "Al–N": 1.9}, "neighbours": {"Al": "3 N at 1.90 Å and 1 C at 2.00 Å [AlN₃C tetrahedron]", "Si": "1 N at 1.81 Å and 3 C at 1.87 Å [SiNC₃ tetrahedron]", "C": "3 Si at 1.87 Å and 1 Al at 2.00 Å", "N": "1 Si at 1.81 Å and 3 Al at 1.90 Å"}, "shortest_distances_of_other_pairs_Å": {"Al–Si": 3.04, "Al–Al": 3.09, "Si–Si": 3.09}, "lowest_mixture_of_other_formulas": [{"formula": "AlN", "space_group": "P6_3mc", "share_of_atoms": 0.5, "formation_energy_eV_per_atom": -1.631, "structure_is_from": "the Materials Project"}, {"formula": "SiC", "space_group": "P6_3mc", "share_of_atoms": 0.5, "formation_energy_eV_per_atom": -0.3, "structure_is_from": "the Materials Project"}], "energy_above_that_mixture_meV_per_atom": 38}, "structure": {"cell": {"a": 3.091, "c": 5.022}, "sites": [["Al", "1a", 0, 0, 0], ["Si", "1b", "1/3", "2/3", 0.4894], ["C", "1a", 0, 0, 0.6011], ["N", "1b", "1/3", "2/3", 0.1293]], "relaxed_in": "r²SCAN", "before_relaxation": {"source": "a calculated one from the Materials Project", "space_group": "P3m1", "cell": {"a": 3.11, "c": 5.056}, "sites": [["Al", "1a", 0, 0, 0], ["Si", "1b", "1/3", "2/3", 0.4901], ["C", "1a", 0, 0, 0.6014], ["N", "1b", "1/3", "2/3", 0.1298]]}}, "notes_on_the_results": {"notes": ["Through its 1 C and 3 N, Al shares corners with 6 Al (Al–N–Al 109°) and 6 Si. Through its 3 C and 1 N, Si shares corners with 6 Al and 6 Si (Si–C–Si 111°).", "The formation energy is relative to fcc Al, diamond Si, graphite and N₂ molecules.", "No moments survive from a start with parallel spins.", "The band gap is indirect, from Γ to K. The least direct gap lies at Γ."]}, "run_times": {"relaxation_and_ground_state": ["The learned potential PET-MAD, first guess at the structure, which DFT may not use (4 atoms): 14 s on 4 vCPUs (AMD EPYC).", "r²SCAN single point, 2 runs (4 atoms): 5 s (243 k-points, spin-polarised) and 6 s (1,125 k-points) on 4 vCPUs (AMD EPYC).", "r²SCAN relaxation (4 atoms, 243 k-points, 5 steps): 5 s on 4 vCPUs (AMD EPYC).", "r²SCAN single point with band energies, 3 runs (4 atoms, 243 k-points): from 3 s (bands at 31 k-points) to 6 s (bands at 174 k-points) on 4 vCPUs (AMD EPYC), summing to 14 s.", "Together these used 2.9 vCPU-minutes."]}}